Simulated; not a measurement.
{"title": "Selective deposition: MoO₂Br₂ [dibromodioxomolybdenum] on a layer of the inhibitor aniline on bare Mo(110)", "layer": {"each_molecule_binds_by": "aniline → C₆H₆N* + ½ H₂", "molecules_in_the_full_cell": 4, "molecules_per_nm2": 2.6, "note": "The layer is taken as given here, whether or not it would form and last at a process's temperature."}, "notation": "A star marks what is bound to the surface, and an inhibitor's group is written as its formula in square brackets.", "series": [{"series": "Selective deposition: MoO₂Br₂ [dibromodioxomolybdenum] on a layer of aniline on each surface", "what_changes": "the surface"}, {"series": "Selective deposition: each precursor on a layer of aniline on bare Mo(110)", "what_changes": "the precursor"}, {"series": "Selective deposition: MoO₂Br₂ [dibromodioxomolybdenum] on a layer of each inhibitor on bare Mo(110)", "what_changes": "the inhibitor"}], "method": {"slab": "The slab was cut from the bulk crystal, with 4 atomic layers. The lowest 2 are held at the bulk's places. Its pattern was then repeated in a wider cell. Learned potentials proposed the layer's packing. For this record DFT relaxed all but the 44 held atoms of the slab's 140 (Mo₈₈C₂₄H₂₄N₄), in a periodic cell of 12.96 by 13.34 Å at 117° (1.54 nm²) that is 27.5 Å high. Those atoms and that height are the full layer's.", "dft": "Plane-wave PAW DFT, with a cutoff of 540 eV (around which the plane waves fade out), a 2×2 mesh of k-points shifted from Γ by 0.5 and 0.5 of a step, Gaussian smearing of 0.2 eV and a dipole correction. Each gas is one molecule in a box, at the same cutoff. Structures were converged on r²SCAN+rVV10's own forces, to 0.05 eV/Å, or at worst 0.1, unless a doubt says otherwise, by our optimiser, in which a learned potential only chooses the next point. Each energy is then a single point with a search for lower electronic states, magnetic ones included. The values in optB88-vdW and rev-vdW-DF2 are such single points on r²SCAN+rVV10's structures, and not those methods' own minima or saddles.", "search": "The structures were proposed by the potential PET-MAD (PET-MAD-S 1.6, learned from r²SCAN without spin), with D3(BJ) added. For binding, the whole precursor was dropped on the layer from up to 32 starts, and the lowest were briefly annealed with the layer. A reaction's own start counts as bound too, unless the potential's way in to it has a hump that would hinder it. A lower start behind such a hump is noted, or listed as a reaction if it binds by over 1.8 eV. Each search's energies count from the lowest, in DFT, of a few forms of the layer alone, among them any lower one that it had itself made. These reactions were searched, unless a note says otherwise: the sort that is fastest on the clean face and up to two others, at the roomiest places that the layer leaves, and the likeliest of a few sorts of attack on the inhibitor. For each, the precursor was lowered into the layer from up to 32 starts, held with its bonds half made, and annealed. The lowest structures were climbed to saddles, or scanned along those bonds. Where the top was low, the precursor was also drawn back out by stages, to look for a higher point on its way in. DFT then converged the best path's top and its products, but didn't follow the path between them. A saddle has a negative curvature in DFT along the reacting bonds, and may have soft unstable motions besides. Where none was reached, the top is a structure that springs held, without the springs' energy, which can lie above or below the true saddle. Where the way in has a top too, the values are for the one whose free energy at 500 K is estimated to be higher, and each rate takes whichever is higher by its own method and temperature. A second learned potential also annealed some of the best structures, and its structure is used where DFT found that clearly lower. A lower pose or path, or another reaction altogether, may exist.", "warnings": "The optimiser's points go through the program's interface for dynamics, which can warn of a trajectory's energy whenever the search jumps to an unrelated structure. A real change of electronic state at a given structure shows against its single point, and is then listed as a doubt.", "states": "All of these are r²SCAN+rVV10's, unless a key names another method. An atom's number is its place in the cell, and a bonded neighbour is any atom within about 1.3 times the sum of the covalent radii, which at a saddle can be a mere contact. Energies count from the surface before the step, with any arriving gas far away. The dipole is the whole cell's, and is positive where its positive end is on top. The room above a site is the mean distance to the inhibitors' nearest heavy atom from points 1.5, 3 and 4.5 Å above it, each counted up to 6 Å. Positions are those of the precursor and the atoms that hold it, with the vacuum along +z.", "rates": "Rates are by transition-state theory, from each named method's energies on r²SCAN+rVV10's structures, with a value for each temperature. The spread is the range of the methods' logarithms. rev-vdW-DF2 and optB88-vdW are close kin, so their agreement shows little. Gases are ideal, with their translation, rigid rotation, symmetry number and spin. Estimated vibrations come from a rule of ours, which turns a gas's rigid motions into soft vibrations and is fitted to calculated ones, so their prefactors are only typical ones. On 919 calculated states, most of them outside that fit, it misses the free energy's thermal part by 12% on average (about 13-fold in a rate at 280 °C), and by far more with bulky ligands, so it's shifted to match a like calculated state where there is one. Every site is taken to cover 0.2 nm², to match the calculated one, to ignore its neighbours and to trap each molecule that strikes it while it's empty. Desorption follows from that by detailed balance. “At once” marks a constant over kT/h, about 10¹³ s⁻¹, where this theory fails and no spread is given. A reaction's rate is how fast an unreacted site is converted for good, if that were its only reaction. A product can fall back until its by-product leaves, or until a further step uses it up, which is assumed to take a second. Only the time that a site spends unreacted is counted, so a rate can exceed that step's. A reaction with no barrier, whose product lies below the bound molecule, is taken straight from the gas, with no wait as that molecule, so its rate is an upper limit. The rate includes the wait for a molecule, so it can't exceed the collisions, and methods that all reach that limit may still differ on the barrier. Tunnelling, other conformers and a weakly bound molecule's free gliding are left out, so the spread isn't the whole error. These are single steps on an ideal face, and not rates of growth."}, "known_errors": ["This method's transition states missed our check against measurements: r²SCAN+rVV10 put 18 of 19, mostly of small molecules on silicon and metals, lower against the gas than experiments do, and was off by 0.38 eV on average (76% of their mean size, or 3.7 decades in a rate at 250 °C), and rev-vdW-DF2 by 0.30 eV (59%). A second check judged r²SCAN+rVV10's mean errors by pass marks that we fixed beforehand. Its measurements are mostly of small molecules, and its desorptions mostly of weakly bound ones, near 200 K. The 55 free-energy barriers to desorption from metals were 22% off, mostly too high, which passes, but is no better than guessing one value for all (rev-vdW-DF2 was 30% off, mostly too low, and misses). Without Au and Ag r²SCAN+rVV10's error is 32%, which would miss. The 31 on bare oxides and graphite were 18% off, which passes (rev-vdW-DF2 was 29% off, and misses). The 20 prefactors of desorption were 1.5 decades off, mostly too high, which only just passes, but is no better than guessing one value for all. The 16 free-energy barriers to a first reaction on metals were 26% off, mostly too low, which misses (rev-vdW-DF2 was 26% off, mostly too low, and misses). The 14 free-energy barriers to a layer's decomposition on metals were 51% off, mostly too high, which misses, and is no better than guessing one value for all (rev-vdW-DF2 was 50% off, and misses). The worst was four times too high, in a perfect layer that left its fragments no free site, and 3 more layers gave no value. The 10 chances that a precursor reacts at a collision were 4.2 decades off, too high in 8, which misses, and is no better than guessing one value for all (rev-vdW-DF2 was 4.0 decades off, too high in 8, and misses). About half of those references are our estimates from the dose that saturates a face, whereas the calculation is for its best site. The 12 chances that H₂ or CH₄ reacts at a collision with a metal were 1.6 decades off, too high in 12, which passes (rev-vdW-DF2 was 1.0 decades off, too high in 10, and passes). The 43 full layers' densities were 27% off, which misses. On metals the outcome was right for 42 of 43 molecules that react on heating, and 18 of 27 that leave whole, which misses. Another 5 of its slowest cases hadn't ended. No rate was checked for a precursor of Mo, Ru or Hf, on a native oxide, or for any precursor on a layer.", "The layer is one packing in a small periodic cell, on an ideal slab, and a missing molecule repeats in every cell. A real layer has a range of gaps, and boundaries and dirt, and can spread aside to make room. A co-reactant can also change it, as by hydrolysing a silane's remaining ligands. So these numbers don't say whether a real film grows. No barrier in a layer has been checked against a measurement.", "Forty cases on layers were searched again, from another seed and with twice the effort. In r²SCAN+rVV10, 76 bound states moved by 0.06 eV on average (5% of the binding), and three were lower by 0.2 to 0.9 eV. 126 reactions' tops moved by 0.15 eV (13% of their mean distance from the gas's level): 12 were lower by 0.2 to 1.3 eV, and 14 higher by 0.2 to 1.0. So the fastest rate at 250 °C moved over a hundredfold on 17 of 75 faces. Both searches share their potentials and their rules for sites, and can miss the same path.", "Outside the rates, energies are electronic ones, extrapolated to no smearing, with no zero-point, thermal or entropy terms and no spin–orbit coupling. They hold for this slab and coverage, and the slab's size wasn't varied for this case.", "These are calculated steps on ideal slabs, and no forecast of whether or where a film grows, even where the methods agree. A rule that we built on such steps called 22 of 50 published cases of selective deposition rightly (44%), where always saying “no selectivity” gets 25."], "on_the_full_layer": {"the_layer_alone": {"room_above_the_roomiest_site_Å": 2.8, "work_function_eV": 3.11, "dipole_e_Å": 1.47}, "binding": {"doubts": ["Some of these results are doubtful; see the notes after them."], "value": {"quantity": "adsorption energy of the whole precursor, which is negative where it binds", "eV": {"r²SCAN+rVV10": -1.41, "optB88-vdW": -1.04, "rev-vdW-DF2": -0.91}, "agreement": "The slab's 3 methods with dispersion agree on the sign, and span 0.50 eV, or 35% of r²SCAN+rVV10's value."}, "held_by": "bonding of its O to the face's Mo and bonding of its Mo to an inhibitor's N", "shortest_distances_Å": {"its Mo to an inhibitor's N": 2.16, "its O to the face's Mo": 1.9}, "height_of_its_Mo_above_the_undisturbed_layer's_highest_heavy_atom_Å": 1.4, "bader_charge_of_the_bound_molecule_e": -0.78, "notes_on_the_results": {"doubts": ["The search moved inhibitors by up to 1.8 Å across the face, and the energies include that. No barrier to those moves was calculated, so the layer may block more than this shows."]}}, "reactions": [{"sort": "scission of its Mo–Br bond", "equation": "MoO₂Br₂ → MoO₂Br* + Br*", "outcome": "Its products didn't keep their bonds as DFT relaxed them."}, {"sort": "scission of its Mo–O bond", "equation": "MoO₂Br₂ → MoOBr₂* + O*", "outcome": "Its products didn't keep their bonds as DFT relaxed them."}, {"sort": "an attack at the inhibitor's own N–H", "equation": "[C₆H₅N]H* + MoO₂Br₂ → [C₆H₅N]MoO₂Br* + HBr", "outcome": "DFT converged a saddle, which in the learned potential leads from the whole precursor to the products. On the way in between the inhibitors, the potential found no hump that lay above both its own top of the reaction and a level 1.1 eV under the gas.", "values": [{"quantity": "energy of the saddle, from the layer and the gas apart", "eV": {"r²SCAN+rVV10": 0.49, "optB88-vdW": 0.39, "rev-vdW-DF2": 0.6}, "agreement": "The slab's 3 methods with dispersion agree on the sign, and span 0.21 eV, or 43% of r²SCAN+rVV10's value."}, {"quantity": "barrier, from the bound precursor to the saddle", "eV": {"r²SCAN+rVV10": 1.9, "optB88-vdW": 1.43, "rev-vdW-DF2": 1.5}, "agreement": "The slab's 3 methods with dispersion span 0.47 eV, or 25% of r²SCAN+rVV10's value."}, {"quantity": "reaction energy with all the products on the surface, from the layer and the gas apart", "eV": {"r²SCAN+rVV10": -0.39, "optB88-vdW": -0.38, "rev-vdW-DF2": -0.24}, "agreement": "The slab's 3 methods with dispersion agree on the sign, and span 0.15 eV, or 38% of r²SCAN+rVV10's value."}, {"quantity": "reaction energy with its last product in the gas, from the layer and the gas apart", "eV": {"r²SCAN+rVV10": 0.03, "optB88-vdW": 0.05, "rev-vdW-DF2": 0.15}, "agreement": "The slab's 3 methods with dispersion agree on the sign, and span 0.12 eV."}], "states": [{"state": "the reaction's top", "energy_eV": 0.49, "lengths_Å": {"H96–Br144": 1.54, "Mo141–N89": 1.88, "N89–H96": 1.63, "Mo141–Br144": 3.88}, "height_of_its_Mo_above_the_undisturbed_layer's_highest_heavy_atom_Å": 2.5, "bonded_neighbours_Å": {"N89": "C90 1.35, Mo141 1.88", "H96": "Br144 1.54", "Mo141": "O143 1.69, O142 1.72, N89 1.88, Br145 2.43", "Br144": "H96 1.54"}, "bader_charges_e": {"N89": -1.32, "H96": 0.28, "Mo141": 2.41, "Br144": -0.39}, "work_function_eV": 4.63, "dipole_e_Å": 0.18}, {"state": "the products on the surface", "energy_eV": -0.39, "lengths_Å": {"H96–Br144": 1.47, "Mo141–N89": 1.91, "N89–H96": 3.95, "Mo141–Br144": 4.49}, "height_of_its_Mo_above_the_undisturbed_layer's_highest_heavy_atom_Å": 1.8, "bonded_neighbours_Å": {"N89": "C90 1.43, Mo141 1.91, Mo72 2.18", "H96": "Br144 1.47", "Mo141": "O142 1.71, O143 1.72, N89 1.91, Br145 2.45", "Br144": "H96 1.47"}, "bader_charges_e": {"N89": -1.24, "H96": 0.28, "Mo141": 2.35, "Br144": -0.32}, "work_function_eV": 4.46, "dipole_e_Å": 0.32}, {"state": "the surface without what leaves", "energy_eV": 0.03, "lengths_Å": {"Mo141–N89": 1.92}, "height_of_its_Mo_above_the_undisturbed_layer's_highest_heavy_atom_Å": 1.8, "bonded_neighbours_Å": {"N89": "C90 1.43, Mo141 1.92, Mo72 2.18", "Mo141": "O143 1.69, O142 1.72, N89 1.92, Br145 2.46"}, "bader_charges_e": {"N89": -1.25, "Mo141": 2.35}, "work_function_eV": 4.16, "dipole_e_Å": 0.57}], "positions_Å": {"the reaction's top": "N89 2.57 10.00 16.04; C90 2.71 8.89 15.29; H96 3.97 10.14 16.87; Mo141 1.46 10.68 17.39; O142 -0.08 11.09 16.75; O143 1.22 9.47 18.55; Br144 5.28 10.11 17.67; Br145 2.44 12.68 18.37"}}], "rates": {"celsius": [250, 400, 550], "gas_pressure_Pa": 10, "log10_collisions_with_a_site_per_second": [4.1, 4.1, 4.0], "the_whole_molecule": {"vibrations": "estimated", "entropy_of_adsorption_J_per_mol_K_at_400_C_and_1_bar": -198, "desorption": {"log10_prefactor_per_second_at_400_C": 18.2, "arrhenius_activation_energy_eV_at_400_C": {"r²SCAN+rVV10": 1.29, "rev-vdW-DF2": 0.79, "optB88-vdW": 0.92}, "log10_rate_constant_per_second": {"r²SCAN+rVV10": [5.8, 8.6, 10.3], "rev-vdW-DF2": [10.6, 12.3, "at once"], "optB88-vdW": [9.3, 11.3, 12.5], "spread": [4.8, 3.7, null]}}, "log10_share_of_sites_taken_if_it_did_not_react": {"r²SCAN+rVV10": [-1.6, -4.5, -6.3], "rev-vdW-DF2": [-6.4, -8.2, -9.3], "optB88-vdW": [-5.1, -7.2, -8.5], "spread": [4.8, 3.7, 3.0]}}, "reactions": [{"equation": "[C₆H₅N]H* + MoO₂Br₂ → [C₆H₅N]MoO₂Br* + HBr, where the inhibitor's group is in square brackets", "vibrations": "estimated", "over_its_transition_state_from_the_bound_molecule": {"log10_prefactor_per_second_at_400_C": 13.2, "arrhenius_activation_energy_eV_at_400_C": {"r²SCAN+rVV10": 1.9, "rev-vdW-DF2": 1.51, "optB88-vdW": 1.43}, "log10_rate_constant_per_second": {"r²SCAN+rVV10": [-5.1, -1.0, 1.6], "rev-vdW-DF2": [-1.3, 1.9, 4.0], "optB88-vdW": [-0.6, 2.5, 4.4], "spread": [4.5, 3.5, 2.8]}}, "log10_reverse_rate_constant_per_second": {"r²SCAN+rVV10": [4.3, 6.3, 7.5], "rev-vdW-DF2": [4.7, 6.6, 7.8], "optB88-vdW": [5.4, 7.1, 8.2], "spread": [1.1, 0.8, 0.7]}, "desorption_of_its_by_product": {"log10_rate_constant_per_second": {"r²SCAN+rVV10": [12.5, "at once", "at once"], "rev-vdW-DF2": [12.9, "at once", "at once"], "optB88-vdW": [12.4, 13.1, "at once"], "spread": [0.5, null, null]}}, "log10_chance_that_a_colliding_molecule_reacts_before_it_leaves": {"r²SCAN+rVV10": [-10.8, -9.6, -8.7], "rev-vdW-DF2": [-11.9, -10.4, -9.4], "optB88-vdW": [-9.9, -8.8, -8.1], "spread": [2.0, 1.6, 1.3]}, "log10_rate_per_site_per_second": {"r²SCAN+rVV10": [-6.7, -5.5, -4.7], "rev-vdW-DF2": [-7.7, -6.3, -5.3], "optB88-vdW": [-5.7, -4.7, -4.1], "spread": [2.0, 1.6, 1.2]}}]}}, "on_the_layer_with_one_molecule_missing": {"the_layer_alone": {"room_above_the_roomiest_site_Å": 3.7, "work_function_eV": 3.27, "dipole_e_Å": 1.34}, "binding": {"value": {"quantity": "adsorption energy of the whole precursor, which is negative where it binds", "eV": {"r²SCAN+rVV10": -5.73, "optB88-vdW": -5.17, "rev-vdW-DF2": -5.11}, "agreement": "The slab's 3 methods with dispersion agree on the sign, and span 0.62 eV, or 11% of r²SCAN+rVV10's value."}, "held_by": "bonding of its Mo to the face's Mo, bonding of its O to the face's Mo and bonding of its Br to the face's Mo", "shortest_distances_Å": {"its O to the face's Mo": 2.07, "its Mo to the face's Mo": 2.49}, "height_of_its_Mo_above_the_undisturbed_layer's_highest_heavy_atom_Å": -0.4, "bader_charge_of_the_bound_molecule_e": -2.49, "notes": ["optB88-vdW's values are less sure, since the program warned of the bound precursor (density in vacuum).", "rev-vdW-DF2's values are less sure, since the program warned of the bound precursor (density in vacuum)."]}, "reactions": [{"sort": "scission of its Mo–Br bond", "equation": "MoO₂Br₂ → MoO₂Br* + Br*", "outcome": "Its products didn't keep their bonds as DFT relaxed them."}, {"sort": "the reaction of a pose as DFT relaxed it", "equation": "MoO₂Br₂ → its products* (Mo–O parted)", "outcome": "A pose that the learned potential had reached from the gas, with springs keeping the precursor whole, reacted as DFT relaxed it. No barrier before that pose was searched for.", "values": [{"quantity": "reaction energy with all the products on the surface, from the layer and the gas apart", "eV": {"r²SCAN+rVV10": -5.83, "optB88-vdW": -5.28, "rev-vdW-DF2": -5.22}, "agreement": "The slab's 3 methods with dispersion agree on the sign, and span 0.61 eV, or 10% of r²SCAN+rVV10's value."}], "notes": ["optB88-vdW's values are less sure, since the program warned of the products on the surface (density in vacuum).", "rev-vdW-DF2's values are less sure, since the program warned of the products on the surface (density in vacuum)."], "states": [{"state": "the products on the surface", "energy_eV": -5.83, "height_of_its_Mo_above_the_undisturbed_layer's_highest_heavy_atom_Å": -0.4, "bonded_neighbours_Å": {"Mo128": "O130 2.13, O129 2.17, Mo78 2.43, Mo82 2.61, Mo77 2.88, Mo83 2.99, Br131 2.54, Br132 2.66"}, "bader_charges_e": {"Mo128": 0.97}, "work_function_eV": 4.01, "dipole_e_Å": 0.7}], "positions_Å": {"the products on the surface": "Mo77 -1.15 10.29 12.69; Mo78 -1.53 7.63 12.61; Mo79 -1.95 4.91 12.75; Mo82 -3.81 9.80 12.56; Mo83 -4.30 6.87 12.84; Mo87 -6.39 9.12 12.67; Mo128 -2.60 8.64 14.55; O129 -2.65 6.53 14.04; O130 -4.66 8.60 14.04; Br131 -1.51 7.89 16.72; Br132 -1.68 11.05 15.21"}}], "not_searched": ["No further reaction was searched, since in the learned potential the precursor reacts freely with the face itself."], "note_on_the_rates": "The bound precursor hardly leaves at these temperatures, so its metal is taken up however slowly it then reacts.", "rates": {"celsius": [250, 400, 550], "gas_pressure_Pa": 10, "log10_collisions_with_a_site_per_second": [4.1, 4.1, 4.0], "the_whole_molecule": {"vibrations": "estimated", "entropy_of_adsorption_J_per_mol_K_at_400_C_and_1_bar": -198, "desorption": {"log10_prefactor_per_second_at_400_C": 18.2, "arrhenius_activation_energy_eV_at_400_C": {"r²SCAN+rVV10": 5.62, "rev-vdW-DF2": 4.99, "optB88-vdW": 5.05}, "log10_rate_constant_per_second": {"r²SCAN+rVV10": [-35.9, -23.8, -16.2], "rev-vdW-DF2": [-29.9, -19.2, -12.4], "optB88-vdW": [-30.5, -19.6, -12.7], "spread": [6.0, 4.6, 3.8]}}, "log10_share_of_sites_taken_if_it_did_not_react": {"r²SCAN+rVV10": [0.0, 0.0, 0.0], "rev-vdW-DF2": [0.0, 0.0, 0.0], "optB88-vdW": [0.0, 0.0, 0.0], "spread": [0.0, 0.0, 0.0]}}, "reactions": [{"equation": "MoO₂Br₂ → its products* (Mo–O parted)", "note": "No barrier was found on the path to its product, so its rate is an upper limit.", "vibrations": "estimated", "log10_chance_that_a_colliding_molecule_reacts_before_it_leaves": {"r²SCAN+rVV10": [0.0, 0.0, 0.0], "rev-vdW-DF2": [0.0, 0.0, 0.0], "optB88-vdW": [0.0, 0.0, 0.0], "spread": [0.0, 0.0, 0.0]}, "log10_rate_per_site_per_second": {"r²SCAN+rVV10": [4.1, 4.1, 4.0], "rev-vdW-DF2": [4.1, 4.1, 4.0], "optB88-vdW": [4.1, 4.1, 4.0], "spread": [0.0, 0.0, 0.0]}}]}}, "run_times": ["annealing of the layer with the learned potential PET-MAD and D3(BJ), 2 runs (127 to 140 atoms): 355 to 423 s each on 16 vCPUs (AMD EPYC).", "search for the precursor's poses on the layer with the learned potential PET-MAD and D3(BJ), 2 runs (132 to 145 atoms): 508 to 799 s each on 16 vCPUs (AMD EPYC, Intel Xeon).", "search for the precursor's reaction in the layer with the learned potential PET-MAD and D3(BJ), 4 runs (132 to 145 atoms): 1,348 to 2,135 s each on 16 vCPUs (Intel Xeon).", "r²SCAN+rVV10 relaxation of a molecule in the DFT code, with the learned potential PET-MAD choosing the steps, 2 runs (2 to 5 atoms): 19 to 25 s each on 8 vCPUs (AMD EPYC, Intel Xeon).", "r²SCAN+rVV10 single point of a molecule in the DFT code, with a search for lower electronic states, 2 runs (2 to 5 atoms): 16 to 58 s each on 8 vCPUs (AMD EPYC, Intel Xeon).", "r²SCAN+rVV10 relaxation, with the learned potential PET-MAD choosing the steps, 15 runs (127 to 145 atoms): 128 to 2,601 s each on 16 vCPUs (AMD EPYC, Intel Xeon).", "anneals by molecular dynamics, and relaxations with a learned potential, and not DFT, 5 runs (132 to 145 atoms): 111 to 155 s each on one shared H100.", "r²SCAN+rVV10 single point, with a search for lower electronic states, 13 runs (127 to 145 atoms): 1,013 to 7,661 s each on 16 vCPUs (AMD EPYC, Intel Xeon).", "r²SCAN+rVV10 relaxation, with the learned potential PET-MAD choosing the steps, 3 runs (145 atoms): 643 to 2,270 s each on 32 vCPUs (AMD EPYC, Intel Xeon).", "r²SCAN+rVV10 single point, with a search for lower electronic states, 5 runs (145 atoms): 448 to 1,406 s each on 32 vCPUs (AMD EPYC, Intel Xeon).", "r²SCAN+rVV10 held relaxation, with the learned potential PET-MAD choosing the steps (145 atoms): 522 s on 16 vCPUs (AMD EPYC).", "r²SCAN+rVV10 held relaxation, with the learned potential PET-MAD choosing the steps (145 atoms): 683 s on 32 vCPUs (Intel Xeon).", "r²SCAN+rVV10 search for a saddle in the DFT code, with the learned potential PET-MAD choosing the steps, 2 runs (145 atoms): 551 to 2,755 s each on 16 vCPUs (AMD EPYC, Intel Xeon).", "r²SCAN+rVV10 search for a saddle in the DFT code, with the learned potential PET-MAD choosing the steps (145 atoms): 1,810 s on 32 vCPUs (AMD EPYC).", "rev-vdW-DF2 single point, with a search for lower electronic states, 8 runs (127 to 145 atoms): 409 to 2,069 s each on 16 vCPUs (AMD EPYC, Intel Xeon).", "optB88-vdW single point, with a search for lower electronic states, 8 runs (127 to 145 atoms): 426 to 1,294 s each on 16 vCPUs (AMD EPYC, Intel Xeon).", "rev-vdW-DF2 single point of a molecule in the DFT code, with a search for lower electronic states, 2 runs (2 to 5 atoms): 26 to 88 s each on 8 vCPUs (AMD EPYC, Intel Xeon).", "optB88-vdW single point of a molecule in the DFT code, with a search for lower electronic states, 2 runs (2 to 5 atoms): 15 to 45 s each on 8 vCPUs (AMD EPYC, Intel Xeon).", "rev-vdW-DF2 single point, with a search for lower electronic states, 5 runs (145 atoms): 270 to 2,689 s each on 32 vCPUs (AMD EPYC, Intel Xeon).", "optB88-vdW single point, with a search for lower electronic states, 5 runs (145 atoms): 285 to 976 s each on 32 vCPUs (AMD EPYC, Intel Xeon)."]}